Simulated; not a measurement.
{"formula": "C13H15IO4", "space_group": "P1", "property": "relaxed structure and formation energy", "method": {"name": "r²SCAN+rVV10", "program": "dft", "known_error": "On molecular and organic crystals with hydrogen in our tests, none with a Hubbard U, it put 14 formation energies 0.1 eV per atom below their measured enthalpies, and made volumes 5% too small, on average. Its competing phases and elements may have used any of our builds. Put on one zero, their energies agreed within 0.13 meV per atom in nine of ten, but about one magnetic run in fifty ended in another state."}, "notes": ["The values with spin–orbit coupling rest on a further run, with no atom moved. All the others leave it out.", "The hull is built from a list of measured and predicted phases of these elements, in the same method. Most of those were relaxed by a learned potential and then loosely by DFT, which in a few left the potential's cell as it was.", "The formation energy leaves out zero-point energy, which matters with so much hydrogen.", "The cohesive energy is relative to free atoms, and not to free molecules.", "An organic compound can lie far above the hull and still keep, since its bonds change only over high barriers.", "The groups are judged by their atoms' distances, and leave out bonds to metals.", "A label such as C1 counts that element's sites, in the structure's order.", "The formation energy is relative to graphite, H₂ molecules, O₂ molecules and solid I₂.", "Our list of phases has no other structure of this formula, so none was compared.", "In a crystal of molecules, the gap in r²SCAN+rVV10 was typically 35 to 45% narrower than by G₀W₀ in our tests."], "structure": {"cell": {"a": 6.036, "b": 7.458, "c": 13.874, "alpha": 91.68, "beta": 92.7, "gamma": 91.1}, "sites": [["C", "1a", 0, 0, 0], ["C", "1a", -0.0093, 0.1224, 0.4679], ["C", "1a", 0.0565, 0.2425, 0.3865], ["C", "1a", 0.0777, 0.415, 0.5191], ["C", "1a", 0.1404, 0.7848, 0.2392], ["C", "1a", 0.1591, 0.8501, 0.147], ["C", "1a", 0.2344, 0.4733, 0.0081], ["C", "1a", 0.2755, 0.4072, 0.0997], ["C", "1a", 0.3032, 0.2469, 0.369], ["C", "1a", 0.3308, 0.4349, 0.526], ["C", "1a", 0.4025, 0.5598, 0.961], ["C", "1a", 0.3982, 0.2378, 0.7906], ["C", "1a", 0.4433, 0.2953, 0.4625], ["C", "1a", 0.4605, 0.9466, 0.7383], ["C", "1a", 0.485, 0.4289, 0.1459], ["C", "1a", 0.4905, 0.1196, 0.8704], ["C", "1a", 0.5282, 0.3649, 0.2468], ["C", "1a", 0.6127, 0.579, 0.0061], ["C", "1a", 0.6536, 0.5144, 0.0982], ["C", "1a", 0.7096, 0.936, 0.723], ["C", "1a", 0.7421, 0.1187, 0.882], ["C", "1a", 0.7678, 0.8919, 0.2419], ["C", "1a", 0.7867, 0.9583, 0.15], ["C", "1a", 0.8486, 0.0747, 0.7855], ["C", "1a", 0.9441, 0.8043, 0.2868], ["C", "1a", 0.9818, 0.9361, 0.1013], ["H", "1a", 0.0147, 0.0222, 0.8007], ["H", "1a", -0.0041, 0.5173, 0.5617], ["H", "1a", 0.0629, 0.1393, 0.0013], ["H", "1a", 0.0689, 0.4612, 0.974], ["H", "1a", 0.0967, 0.0071, 0.4768], ["H", "1a", 0.1177, 0.9171, 0.9614], ["H", "1a", 0.1437, 0.3437, 0.1377], ["H", "1a", 0.2753, 0.7119, 0.2727], ["H", "1a", 0.2309, 0.2819, 0.8042], ["H", "1a", 0.3097, 0.8278, 0.1089], ["H", "1a", 0.3529, 0.1129, 0.3439], ["H", "1a", 0.3697, 0.6164, 0.8908], ["H", "1a", 0.3935, 0.4274, 0.6008], ["H", "1a", 0.3645, 0.8406, 0.6987], ["H", "1a", 0.4205, 0.1461, 0.9402], ["H", "1a", 0.4407, 0.1501, 0.5806], ["H", "1a", 0.5059, 0.3521, 0.7773], ["H", "1a", 0.5857, 0.2259, 0.2447], ["H", "1a", 0.6053, 0.3482, 0.4431], ["H", "1a", 0.6596, 0.4484, 0.2841], ["H", "1a", 0.6127, 0.9048, 0.2779], ["H", "1a", 0.6476, 0.0222, 0.1137], ["H", "1a", 0.7417, 0.6511, 0.9708], ["H", "1a", 0.74, 0.9515, 0.6468], ["H", "1a", 0.8156, 0.5367, 0.1345], ["H", "1a", 0.8038, 0.2527, 0.907], ["H", "1a", 0.9229, 0.2189, 0.6734], ["H", "1a", 0.8165, 0.0805, 0.4604], ["H", "1a", 0.9281, 0.7474, 0.3572], ["H", "1a", 0.9617, 0.2153, 0.3187], ["O", "1a", -0.0044, 0.4166, 0.4233], ["O", "1a", 0.0199, 0.2407, 0.5525], ["O", "1a", 0.3283, 0.3731, 0.2964], ["O", "1a", 0.3852, 0.1174, 0.7066], ["O", "1a", 0.4149, 0.9438, 0.8359], ["O", "1a", 0.4752, 0.1335, 0.513], ["O", "1a", 0.7866, 0.9901, 0.9524], ["O", "1a", 0.8621, 0.2391, 0.7367], ["I", "1a", 0.4228, 0.7073, 0.4903], ["I", "1a", 0.8159, 0.6637, 0.7489]], "relaxed_in": "r²SCAN+rVV10", "before_relaxation": {"source": "a measured one from the Crystallography Open Database", "space_group": "P1", "cell": {"a": 6.172, "b": 7.528, "c": 13.966, "alpha": 91.58, "beta": 92.43, "gamma": 91.6}, "sites": [["C", "1a", 0, 0, 0], ["C", "1a", 0.0005, 0.1288, 0.4716], ["C", "1a", 0.0623, 0.249, 0.3897], ["C", "1a", 0.0919, 0.4186, 0.5216], ["C", "1a", 0.1371, 0.7867, 0.2382], ["C", "1a", 0.1544, 0.851, 0.1457], ["C", "1a", 0.2333, 0.4754, 0.0077], ["C", "1a", 0.2726, 0.4076, 0.0986], ["C", "1a", 0.3032, 0.2517, 0.3695], ["C", "1a", 0.3401, 0.4395, 0.525], ["C", "1a", 0.4002, 0.5616, 0.9614], ["C", "1a", 0.4156, 0.2352, 0.791], ["C", "1a", 0.4454, 0.3011, 0.46], ["C", "1a", 0.4752, 0.9485, 0.7373], ["C", "1a", 0.4771, 0.4277, 0.1441], ["C", "1a", 0.5025, 0.1159, 0.8701], ["C", "1a", 0.5202, 0.3604, 0.2434], ["C", "1a", 0.6057, 0.5797, 0.0057], ["C", "1a", 0.6439, 0.5133, 0.0969], ["C", "1a", 0.7207, 0.9369, 0.7232], ["C", "1a", 0.7489, 0.1161, 0.8822], ["C", "1a", 0.773, 0.8921, 0.2422], ["C", "1a", 0.7914, 0.9575, 0.15], ["C", "1a", 0.8562, 0.0731, 0.7866], ["C", "1a", 0.9443, 0.8052, 0.286], ["C", "1a", 0.9822, 0.9362, 0.1009], ["H", "1a", 0.004, 0.0261, 0.8002], ["H", "1a", 0.0271, 0.5135, 0.562], ["H", "1a", 0.056, 0.1246, 0.0015], ["H", "1a", 0.0928, 0.4629, 0.9774], ["H", "1a", 0.0944, 0.0245, 0.4751], ["H", "1a", 0.102, 0.9257, 0.9649], ["H", "1a", 0.1592, 0.3473, 0.1296], ["H", "1a", 0.2564, 0.7303, 0.2685], ["H", "1a", 0.2702, 0.2784, 0.8055], ["H", "1a", 0.2851, 0.8364, 0.1133], ["H", "1a", 0.3426, 0.1312, 0.3452], ["H", "1a", 0.3735, 0.6079, 0.8996], ["H", "1a", 0.3942, 0.4216, 0.5925], ["H", "1a", 0.3943, 0.8509, 0.6998], ["H", "1a", 0.4364, 0.146, 0.9324], ["H", "1a", 0.4418, 0.1529, 0.5666], ["H", "1a", 0.5151, 0.3385, 0.7827], ["H", "1a", 0.5633, 0.2348, 0.2398], ["H", "1a", 0.5883, 0.3505, 0.4402], ["H", "1a", 0.6398, 0.4316, 0.2765], ["H", "1a", 0.6427, 0.9072, 0.275], ["H", "1a", 0.6734, 0.0168, 0.1206], ["H", "1a", 0.72, 0.6372, 0.974], ["H", "1a", 0.747, 0.9627, 0.6547], ["H", "1a", 0.7843, 0.5264, 0.1272], ["H", "1a", 0.8029, 0.2356, 0.9073], ["H", "1a", 0.814, 0.2305, 0.6852], ["H", "1a", 0.847, 0.0871, 0.4642], ["H", "1a", 0.9306, 0.7587, 0.3481], ["H", "1a", 0.9727, 0.2169, 0.3301], ["O", "1a", 0.0064, 0.4208, 0.4271], ["O", "1a", 0.0361, 0.2454, 0.5556], ["O", "1a", 0.3274, 0.3751, 0.2952], ["O", "1a", 0.405, 0.1185, 0.7065], ["O", "1a", 0.4277, 0.9417, 0.8345], ["O", "1a", 0.4809, 0.1404, 0.5099], ["O", "1a", 0.7904, 0.9882, 0.953], ["O", "1a", 0.8758, 0.2394, 0.7399], ["I", "1a", 0.4267, 0.7084, 0.488], ["I", "1a", 0.8179, 0.668, 0.7485]]}}, "values": {"formation_energy_eV_per_atom": -0.229, "energy_above_hull_meV_per_atom": 235, "cohesive_energy_eV_per_atom": 4.72, "band_gap_eV": 3.82, "gap_is_direct": false, "least_direct_gap_eV": 3.88, "density_g_per_cm3": 1.93, "volume_Å3_per_atom": 9.45, "magnetic_order": "none", "formation_energy_with_spin_orbit_eV_per_atom": -0.228, "band_gap_with_spin_orbit_eV": 3.81, "least_direct_gap_with_spin_orbit_eV": 3.87, "covalent_groups_of_non_metals_per_formula_unit": {"C13H15IO4": 1}, "dimensions_of_bonding": 0, "is_polar": true, "nearest_neighbours_Å": {"H–O": 0.98, "C–H": 1.08, "C–C": 1.39, "C–O": 1.4, "C–I": 2.17}, "neighbours": {"C1, C2, C12 and C17": "2 H at 1.09 to 1.10 Å (108 to 111° apart), 1 O at 1.42 to 1.45 Å and 1 C at 1.50 to 1.53 Å (O–C–C 103 to 109°)", "C3, C9, C13, C16, C21 and C24": "1 H at 1.09 to 1.10 Å, 1 O at 1.41 to 1.44 Å and 2 C at 1.52 to 1.54 Å", "C4 and C14": "1 H at 1.09 Å, 2 O at 1.40 to 1.44 Å and 1 C at 1.53 Å", "C5, C6, C7, C8, C11, C18, C19, C22, C23 and C25": "1 H at 1.08 to 1.09 Å and 2 C at 1.39 Å (C–C–C 119 to 120°)", "C10 and C20": "1 H at 1.09 Å, 2 C at 1.53 to 1.54 Å (C–C–C 112 to 113°) and 1 I at 2.17 to 2.18 Å", "C15 and C26": "3 C at 1.39 to 1.50 Å", "H1, H2, H3, H4, H5, H6, H7, H8, H9, H10, H11, H12, H13, H14, H15, H17, H18, H19, H20, H21, H22, H23, H24, H25, H26, H28, H29 and H30": "1 C at 1.08 to 1.10 Å", "H16 and H27": "1 O at 0.98 Å, facing 1 O at 1.81 to 1.82 Å (O–H···O 165 to 166°)", "O1, O2, O3, O4, O5 and O7": "2 C at 1.40 to 1.45 Å (102 to 117° apart)", "O6 and O8": "1 H at 0.98 Å and 1 C at 1.42 to 1.43 Å", "I1 and I2": "1 C at 2.17 to 2.18 Å"}, "lowest_mixture_of_other_formulas": [{"formula": "(H3O)I·3H2O", "space_group": "P2_1", "share_of_atoms": 0.424, "formation_energy_eV_per_atom": -0.954, "structure_is_by_analogy": true}, {"formula": "C", "share_of_atoms": 0.348}, {"formula": "CH4", "space_group": "I-43m", "share_of_atoms": 0.227, "formation_energy_eV_per_atom": -0.258, "structure_is_from": "the Materials Project"}], "energy_above_that_mixture_meV_per_atom": 235}, "measured": ["Measured at 100 K: a = 6.172 Å, b = 7.528 Å, c = 13.966 Å, α = 91.58°, β = 92.43° and γ = 91.60° (Journal of the American Chemical Society, 2009; COD 4104157). The relaxed volume is 3.8% smaller. In the measured cell, the relaxed fractional coordinates put every atom but H within 0.10 Å of its measured place, and every H within 0.74 Å. A measured place of H is often rough, above all where it was found with X-rays, which hardly see H and put it too near the atom that it is bonded to."], "notes_on_the_results": {"notes": ["DFT reaches this structure both by itself and after a learned potential has taken the relaxation's first steps. No distortion of lower symmetry was looked for, except any that an order of spins or orbitals brings, so the crystal may be unstable against one.", "The strongest bonds, judged by their lengths, form separate C₁₃H₁₅O₄I groups, and the shortest contact between those is H–O at 1.81 Å. Between atoms other than H it is O–O at 2.77 Å.", "No moments survive from a start with parallel spins.", "The band gap is indirect, from the zone-boundary point k = (−0.5, 0.5, 0.5) to the zone-boundary point k = (0, 0.5, −0.5). The least direct gap lies at a point near k = (−0.3, 0.47, 0.17). Here k is in the reciprocal axes of the conventional cell."]}, "run_times": {"relaxation_and_ground_state": ["The learned potential PET-MAD, first guess at the structure, which DFT may not use (66 atoms): 97 s on 4 vCPUs (AMD EPYC).", "r²SCAN+rVV10 single point, 3 runs (66 atoms): from 15 s (12 k-points) to 32 s (18 k-points, spin-polarised) on 16 vCPUs, summing to 68 s.", "r²SCAN+rVV10 relaxation, 3 runs (66 atoms): from 31 s (12 k-points, 10 steps) to 1.7 min (18 k-points, 12 steps) on 16 vCPUs, summing to 3.1 min.", "r²SCAN+rVV10 single point with band energies, 3 runs (66 atoms, 18 k-points): from 15 s (bands at 15 k-points) to 69 s (bands at 62 k-points) on 16 vCPUs, summing to 2.3 min.", "r²SCAN+rVV10+SOC single point with band energies (66 atoms, 12 k-points, bands at 12 k-points): 62 s on 16 vCPUs (Intel Xeon).", "Together these used 2.1 vCPU-hours."]}}